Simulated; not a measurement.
{"film": "amorphous Sn–Zn oxide (Sn:Zn = 1:2)", "defect": "a proton", "series": "Protons in whole cells of amorphous oxides, from film to film", "method": "Plane-wave PAW DFT in our DFT code, at the one k-point (¼, ¼, ¼) and at the film's own fixed lattice. r²SCAN found the structures, with the middle of a smooth cutoff at 330 eV in the searches and then at 540 eV. HSE06, DD-PBE0 and HISS are single points at those structures, at 510 eV. DD-PBE0 has 1/ε∞ = 0.269 of exact exchange, by the film's calculated ε∞, and HISS is a double range-separated hybrid. An even number of electrons was relaxed without spin, and then tested for a lower magnetic state in r²SCAN, but not in the hybrids. \"HSE06, relaxed\" has each structure converged again in HSE06. The search alone was at the k-point (½, ½, ½). A site is named by the metals about its O in the perfect film. The proton was relaxed from three starts on every O, and from more on the lower ones, with no anneal of the film. The hydride was relaxed in holes throughout the cell, and again about the lowest. A minimum or a hop wasn't kept if its atoms that move over 0.5 Å are 20 or more, and form a chain across the cell, and so join their own images. A glass can relax for good when it's disturbed. So at low or limiting minima the defect was undone and the film relaxed, and any gain of over 0.05 eV was added back there, and at each minimum that is nearer to that film than to the first. That test can miss a gain, so a low site may still owe some of its depth to one. It can also find a gain that a form hadn't taken, which puts that form too high. At −1, H was also searched throughout the cell as a hydroxyl beside two electrons that metals trap, mostly by drawing two metals together as the O between them made way, or by making room for a lone pair on any Sn, Sb or Ge. That search was at (¼, ¼, ¼), and passed over any form whose undoing left the glass itself lower. Each such form has its own correction for images. It had no hops, so how fast it arises is unknown. Hops between those minima were then tried in rounds, the likeliest to carry the flow first, by nudged elastic bands or from guessed saddles, and each saddle was converged and relaxed down both sides. It gets the lesser of their gains, and lies no lower than either. A converged elastic band also joins its own ends, at its top, and a low one that failed to was run longer, with twice the images. A band can step over a narrow saddle or a gain, or pass through a minimum or a hop that spans the cell, and so may join its ends too low. The search paired only minima whose O lie within 3.5 Å in the perfect film, and tried at most two hops between two O. But the film can shift two O together, so a last stage also allowed pairs whose O lie further apart, and any hop that was guessed to be low. It tried those that were likely to lower the way across, in up to six rounds. The long-range barrier is the top of the lowest way that was found from a site to its own periodic image, over the cell's lowest site, without the zero-point energy. The diffusivity D is that of one defect in equilibrium on the whole periodic network, as the mean of three axes. The search aims at the lowest way in any direction, so D is often that of one channel, which repeats from cell to cell. Rates are from harmonic transition-state theory with quantum modes and no thermal expansion, times Skodje and Truhlar's tunnelling factor for a parabolic barrier. A prefactor is one saddle's rate divided by exp(−barrier/kT), so it includes the zero-point energy, which the barrier leaves out. Every method's rate has r²SCAN's prefactor, in which any other mode within 15 cm⁻¹ of zero counts as 15. The modes are the whole cell's, at the search's settings. A site's share of the time includes its vibrations' free energy, and a rate from the lowest site counts only for that site's share. Only the sites and saddles that matter most were converged at 540 eV, and have their own hybrids and modes. The rest keep the search's energies, moved as those moved on average, though a hybrid can reorder them by a few tenths of an eV. A step's free energy is never taken as lower than that of either end. Where unconverged minima more than halved D in that way, the weightiest were converged too. A missed hop would make D too low, and a missed deeper site too high. A real film also has rarer and deeper sites than one cell, and other defects that trap, so fewer defects should move more slowly there. A formation energy has the Fermi level at the same method's conduction edge, with the atoms at rest, counts O from ½O₂ and H from ½H₂, and has Kumagai and Oba's correction for a charge's images, as the mean over the cell's converged structures at that charge. The level is the Fermi level at which the lowest forms that were found at the two charges tie, wherever they lie in the cell. It's counted from that edge, so one in the gap is negative. D at the edge is for the Fermi level at the conduction edge, if the proton freely becomes the cell's lowest hydride or, where that was searched, its lowest hydroxyl beside two trapped electrons, which are assumed not to move. It counts H's own three modes in each. A hydride can in fact hop, which may raise it by several decades where the (+1/−1) level is in the gap, while a lower form at −1 would lower it. A metal counts as bonded to O and to H within 2.6 and 2.35 Å for Sn and 2.5 and 2.25 Å for Zn. A bond to O is broken or made if it passes that by 0.15 Å on both sides.", "film's_making": "The film is modelled by 6 cubic and periodic cells of 154 atoms, with no surface and no hydrogen of their own. They're fully oxidised (Sn at +4, Zn at +2), so no cation dopes them, and they have no carriers. A learned potential cooled each from a melt, at 30 K/ps from 1,900 to 700 K, at no pressure. Its cations began mixed at random, and cells so small can't show whether they would separate. 1 more of this film's cells was dropped for beginning to crystallise. r²SCAN relaxed the cells to zero pressure, though a cube keeps a shear stress, mostly of 1 to 2 GPa, and aged them: it put a vacancy (neutral, and +2) or a proton at each O, or a hydride beside each metal atom, relaxed, undid that and relaxed again, and kept forms that were over 0.04 eV lower with no O–O or metal–metal bond. A wider search can still find lower ones. A sputtered or ALD film isn't made so, and its structure may differ.", "known_errors": "The following tests are of the same methods in amorphous In–Ga–Zn oxides, and not in this film. In six cells of different compositions, r²SCAN's search went on with more starts at every O and about 70% more hops, but within its limits on which minima it pairs. That moved the barrier by at most 0.04 eV (3%), and D at 300 °C by at most 0.4 of a decade. An anneal by a learned potential, of 32 ps at up to 900 K, then led to a deeper site in two, by 0.12 and 0.18 eV (9 and 15% of the barrier, and about a decade in D), or in all six, by up to 0.5, if changes that span the cell count. In 14 cells the lowest site and the two weightiest saddles were converged again in a cell eight times as large, in r²SCAN at the lower cutoff and with no new search. The heights of 27 saddles moved by 0.12 eV (root mean square; 9% of the mean barrier), and by up to 0.3, while 1 didn't converge. None of those cells was of lowered density. Some of a site's depth in a hybrid may be a gain of the film's that r²SCAN lacks. The remaining tests were of single hops in such films. At the full cutoff and with opposite finite differences, 12 hops' r²SCAN prefactors moved by 0.08 of a decade (root mean square; 20%), but the harmonic approximation itself wasn't tested. At the same structures, 31 r²SCAN barriers differed in VASP by 0.05 eV (root mean square; 6%). Against the RPA at the same structures, 36 barriers of defects with H were on average 12% lower in r²SCAN, and 7 to 8% in HSE06 and DD-PBE0, while HISS's scattered by 12%. For 24 of bare vacancies, the root mean square difference was 5% in HSE06 and DD-PBE0, 10% in r²SCAN and 14% in HISS.", "lab_check": "Nothing that this method gives for defects in this film has been checked against measurements. Against six measured amorphous oxides with Sn or Mg, HSE06's gaps were on average 31% too narrow, and HISS's and DD-PBE0's 12 and 15% off (root mean squares). What follows is of the same method in oxides of In, Ga and Zn alone. For H⁺ in crystalline In₂O₃, HSE06's diffusivity at 450 °C was 6 times the measured one, within our bar of 30 times, but its activation energy was 44% (0.21 eV) too high, which misses our bar of 25%. In amorphous InGaZnO₄, HSE06's diffusivity (a geometric mean of eight cells) was off from four measured ones by a factor of 12 (from the logarithms' root mean square), within the bar of 30, being about 12 times too low at 100 °C and 19 times too high at 400. Its activation energy was 54% (0.44 eV) over the slope through those four, which misses the bar of 25%, and the other methods' were 46 to 68% over. The search was widened after the first comparison, in which HSE06 had a factor of 14 and 61%. The four are from one study, by way of a later paper's figure, of films rich in H whose ratio we took to be 1:1:1, and don't lie on one line: deuterium's slope up to 200 °C is 0.89 eV, and H's from 300 °C is 1.29. In crystalline ZnO, where we set no bar as measured slopes disagree, HSE06's diffusivity at 300 °C was about 85 times two measured ones, which traps may lower. Models of films' anneals and transistors' drift that were built on like calculations have missed their tests against measurements.", "cell": {"name": "cell 4", "atoms": "Sn22 Zn44 O88", "side_Å": 12.32, "film's_density_g/cm³": 5.98, "defects_per_cm³": "5e+20"}, "search": "399 relaxations and 405 tried hops gave 346 minima and 289 saddles that were kept. Of those, 7 sites and 10 tops were converged at 540 eV and kept, which in r²SCAN at 300 °C have 91% of the defect's time and 76% of the resistance. The main ones are given.", "lowest_sites": [{"site": "O 118 (SnZn3)", "hydrogen": [{"nearest_O_Å": 1.005, "next_O_Å": 1.66, "between_those_O_Å": 2.66, "nearest_O's_metals": "Sn at 2.12 Å (6 O), Zn at 2.12 Å (4 O), Zn at 2.30 Å (5 O)", "Bader_charge_e": 0.61}], "film's_change": {"furthest_move": "Zn by 1.85 Å", "move_over_0.5_Å": "7 Zn and 4 O", "bonds_broken": "9 Zn–O", "bonds_made": "10 Zn–O"}, "over_the_lowest_eV": {"r²SCAN": 0.0, "HSE06": 0.0, "DD-PBE0": 0.0, "HISS": 0.0, "HSE06, relaxed": 0.0}, "share_of_the_defect's_time_in_r²SCAN": {"100 °C": "67%", "400 °C": "25%"}}, {"site": "O 108 (SnZn3)", "hydrogen": [{"nearest_O_Å": 1.014, "next_O_Å": 1.66, "between_those_O_Å": 2.67, "nearest_O's_metals": "Zn at 1.98 Å (4 O), Zn at 2.02 Å (4 O), Sn at 2.40 Å (6 O)", "Bader_charge_e": 0.62}], "film's_change": {"furthest_move": "Zn by 1.78 Å", "move_over_0.5_Å": "6 Zn and 3 O", "bonds_broken": "8 Zn–O", "bonds_made": "8 Zn–O"}, "over_the_lowest_eV": {"r²SCAN": 0.12, "HSE06": 0.13, "DD-PBE0": 0.14, "HISS": 0.18, "HSE06, relaxed": 0.12}, "share_of_the_defect's_time_in_r²SCAN": {"100 °C": "14%", "400 °C": "23%"}}], "lowest_way_across_in_r²SCAN": {"steps": 27, "sites": "O 96 (Zn4), O 118 (SnZn3), O 97 (SnZn3), O 98 (Sn2Zn), O 77 (Sn2Zn), O 130 (SnZn2), O 107 (SnZn2), O 131 (Sn2Zn), O 143 (Sn2Zn), O 151 (SnZn2), O 96 (Zn4)"}, "limiting_steps": [{"step": "the proton moves to another O", "top": "a saddle", "sites": ["SnZn3", "SnZn2"], "H_moves_Å": 1.72, "film's_change": {"furthest_move": "O by 0.47 Å"}, "hydrogen": [{"nearest_O_Å": 1.216, "next_O_Å": 1.22, "between_those_O_Å": 2.33, "nearest_O's_metals": "Sn at 2.02 Å (5 O), Zn at 2.07 Å (4 O), Zn at 2.09 Å (5 O)", "Bader_charge_e": 0.61}], "atoms_within_3.5_Å_of_the_moving_H_xyz": "H 0.00 0.00 0.00; O -0.27 -0.70 -0.95; O 0.86 0.64 0.58; Zn 1.37 0.47 -1.40; Zn 0.66 -2.03 0.37; Zn 0.56 2.68 0.47; Sn -2.13 -0.71 -1.74; O 0.85 2.36 -1.49; O -2.20 1.29 -1.44; O 1.32 -1.57 2.16; Sn 2.10 0.41 2.20; O 2.27 -1.91 -0.85; O -1.12 -2.69 1.14; O -1.88 -0.51 2.75", "imaginary_wavenumber_cm⁻¹": 1004, "over_the_lowest_site_eV": {"r²SCAN": 1.22, "HSE06": 1.26, "DD-PBE0": 1.27, "HISS": 1.32, "HSE06, relaxed": 1.25}, "prefactor_from_r²SCAN's_lowest_site_THz": {"100 °C": 1000.0, "200 °C": 410.0, "300 °C": 240.0, "400 °C": 170.0}, "share_of_the_network's_resistance_in_r²SCAN": {"100 °C": "75%", "400 °C": "50%"}}, {"step": "the proton moves to another O, with its O–H bond whole at the top", "top": "a saddle", "sites": ["SnZn2", "Zn4"], "H_moves_Å": 1.78, "film's_change": {"furthest_move": "Zn by 0.56 Å", "move_over_0.5_Å": "1 Zn", "bonds_broken": "1 Zn–O"}, "hydrogen": [{"nearest_O_Å": 0.983, "next_O_Å": 1.99, "between_those_O_Å": 2.7, "nearest_O's_metals": "Zn at 1.98 Å (4 O), Zn at 1.98 Å (4 O), Zn at 2.36 Å (4 O)", "Bader_charge_e": 0.58}], "atoms_within_3.5_Å_of_the_moving_H_xyz": "H 0.00 0.00 0.00; O -0.01 -0.87 0.45; O -0.43 0.37 -1.91; Zn 1.30 -1.46 -0.91; Zn -1.97 -0.61 0.64; O -1.50 0.87 2.04; Zn 0.42 1.23 2.37; Zn 0.46 -1.55 2.66; O 1.77 -0.12 2.64; Zn 0.89 1.95 -2.44; Zn -1.86 1.60 -2.15; O 3.10 -1.45 0.11; O -0.42 3.07 -1.46; O 1.00 2.92 1.54; Zn 3.23 0.10 1.29; O 1.43 -1.44 -2.84", "imaginary_wavenumber_cm⁻¹": 213, "over_the_lowest_site_eV": {"r²SCAN": 1.06, "HSE06": 1.0, "DD-PBE0": 0.99, "HISS": 0.9, "HSE06, relaxed": 1.0}, "prefactor_from_r²SCAN's_lowest_site_THz": {"100 °C": 2.8, "200 °C": 3.1, "300 °C": 3.3, "400 °C": 3.5}, "share_of_the_network's_resistance_in_r²SCAN": {"100 °C": "12%", "400 °C": "5%"}, "sets_the_barrier_in": ["r²SCAN"]}, {"step": "the proton turns on its O", "top": "a saddle", "sites": ["SnZn2"], "H_moves_Å": 2.31, "film's_change": {"furthest_move": "O by 0.52 Å", "move_over_0.5_Å": "1 O"}, "hydrogen": [{"nearest_O_Å": 0.966, "next_O_Å": 2.33, "between_those_O_Å": 2.82, "nearest_O's_metals": "Zn at 1.97 Å (5 O), Zn at 1.98 Å (4 O)", "Bader_charge_e": 0.57}], "atoms_within_3.5_Å_of_the_moving_H_xyz": "H 0.00 0.00 0.00; O -0.37 -0.30 -0.84; Zn 0.10 -2.18 -0.45; Sn -0.71 2.20 -0.10; O 1.24 1.95 -0.29; O -1.62 1.15 1.32; O 0.47 0.01 2.72; Zn -1.65 0.31 -2.22; O 2.10 -1.89 -0.19; O -1.63 -2.77 0.19; Zn 2.15 0.93 2.24; O -1.46 2.23 -1.93", "imaginary_wavenumber_cm⁻¹": 601, "over_the_lowest_site_eV": {"r²SCAN": 1.03, "HSE06": 0.99, "DD-PBE0": 0.97, "HISS": 0.85, "HSE06, relaxed": 0.98}, "prefactor_from_r²SCAN's_lowest_site_THz": {"100 °C": 8.7, "200 °C": 9.6, "300 °C": 10.0, "400 °C": 11.0}, "share_of_the_network's_resistance_in_r²SCAN": {"100 °C": "2%", "400 °C": "3%"}}, {"step": "the proton turns on its O", "top": "a saddle", "sites": ["SnZn2"], "H_moves_Å": 2.39, "film's_change": {"furthest_move": "O by 0.89 Å", "move_over_0.5_Å": "1 O", "bonds_broken": "1 Zn–O", "bonds_made": "1 Zn–O"}, "hydrogen": [{"nearest_O_Å": 0.972, "next_O_Å": 2.28, "between_those_O_Å": 2.79, "nearest_O's_metals": "Zn at 2.05 Å (4 O), Sn at 2.08 Å (5 O)", "Bader_charge_e": 0.55}], "atoms_within_3.5_Å_of_the_moving_H_xyz": "H 0.00 0.00 0.00; O 0.09 0.14 -0.96; Zn 1.48 -1.05 1.21; O 1.55 1.20 1.17; Zn 1.80 1.27 -0.76; Sn -1.95 0.23 -1.34; O -0.44 -1.67 1.67; O -2.75 -0.42 0.36; O -1.82 2.19 -0.95; O 2.82 -1.02 -0.25; O -1.86 -1.76 -1.89; Sn -2.50 -0.80 2.32", "imaginary_wavenumber_cm⁻¹": 286, "over_the_lowest_site_eV": {"r²SCAN": 1.03, "HSE06": 1.06, "DD-PBE0": 1.05, "HISS": 0.98, "HSE06, relaxed": 1.06}, "prefactor_from_r²SCAN's_lowest_site_THz": {"100 °C": 23.0, "200 °C": 25.0, "300 °C": 27.0, "400 °C": 29.0}, "share_of_the_network's_resistance_in_r²SCAN": {"100 °C": "1%", "400 °C": "0%"}, "sets_the_barrier_in": ["HSE06", "DD-PBE0", "HISS", "HSE06, relaxed"]}], "long-range_barrier_eV": {"r²SCAN": 1.06, "HSE06": 1.06, "DD-PBE0": 1.05, "HISS": 0.98, "HSE06, relaxed": 1.06}, "its_range_across_methods": {"eV": 0.08, "percent_of_their_mean": 8}, "that_barrier_plus_the_lowest_site's_formation_energy_eV": {"r²SCAN": -0.22, "HSE06": -0.04, "DD-PBE0": 0.32, "HISS": 0.29, "HSE06, relaxed": 0.0}, "level_(+1/−1)_between_the_lowest_forms,_with_H⁻_alone_at_−1,_from_the_conduction_edge_eV": {"r²SCAN": 1.12, "HSE06": 0.96, "DD-PBE0": 0.58, "HISS": 0.54, "HSE06, relaxed": 0.91}, "that_level_with_the_lower_of_H⁻_and_a_hydroxyl_beside_two_trapped_electrons_eV": {"r²SCAN": 0.89, "HSE06": 0.66, "DD-PBE0": 0.28, "HISS": 0.26, "HSE06, relaxed": 0.6}, "methods_agree_on_that_one's_sign": true, "diffusivity": {"100 °C": {"log10_of_D_in_cm²/s": {"r²SCAN": -15.8, "HSE06": -15.8, "DD-PBE0": -15.7, "HISS": -14.6, "HSE06, relaxed": -15.8}, "range_in_decades": 1.2, "log10_of_D_at_the_edge": "the same", "proton's_over_deuteron's_in_r²SCAN": 2.9}, "200 °C": {"log10_of_D_in_cm²/s": {"r²SCAN": -12.9, "HSE06": -12.9, "DD-PBE0": -12.8, "HISS": -12.0, "HSE06, relaxed": -12.9}, "range_in_decades": 1.0, "log10_of_D_at_the_edge": "the same", "proton's_over_deuteron's_in_r²SCAN": 2.3}, "300 °C": {"log10_of_D_in_cm²/s": {"r²SCAN": -11.0, "HSE06": -11.0, "DD-PBE0": -11.0, "HISS": -10.3, "HSE06, relaxed": -11.1}, "range_in_decades": 0.8, "log10_of_D_at_the_edge": "the same", "proton's_over_deuteron's_in_r²SCAN": 2.0}, "400 °C": {"log10_of_D_in_cm²/s": {"r²SCAN": -9.7, "HSE06": -9.7, "DD-PBE0": -9.7, "HISS": -9.2, "HSE06, relaxed": -9.8}, "range_in_decades": 0.6, "log10_of_D_at_the_edge": "the same", "proton's_over_deuteron's_in_r²SCAN": 1.8}}, "Arrhenius_fit_of_D": {"activation_energy_eV": {"r²SCAN": 1.01, "HSE06": 1.01, "DD-PBE0": 0.99, "HISS": 0.91, "HSE06, relaxed": 1.01}, "log10_of_D0_in_cm²/s": {"r²SCAN": -2.2, "HSE06": -2.2, "DD-PBE0": -2.3, "HISS": -2.3, "HSE06, relaxed": -2.2}}, "notes": ["The defect was undone at 54 minima of charge +1, and the film gained under 0.05 eV at each.", "At 1 of these sites and saddles the modes failed, or didn't suit a minimum or a saddle, so the others' stand in."], "run_times": ["rough r²SCAN relaxations of a search, in our DFT code, 60 runs (154 atoms): 27 to 444 s each on 4 vCPUs (AMD EPYC, Intel Xeon).", "rough r²SCAN searches for saddles, from guesses or nudged elastic bands, with their descents, in our DFT code, 401 runs (155 atoms): 76 to 3,646 s each on 4 vCPUs (AMD EPYC, Intel Xeon).", "r²SCAN relaxation and single point, in our DFT code, 7 runs (155 atoms): 282 to 622 s each on 8 vCPUs (Intel Xeon).", "single points in HSE06, DD-PBE0, HISS, with the search for lower states, in our DFT code, 17 runs (155 atoms): 36 to 83 s each on one H100.", "HSE06 relaxation and single point, in our DFT code, 7 runs (155 atoms): 20 to 26 s each on one H100.", "the whole cell's rough r²SCAN force constants, by finite differences, in our DFT code, 17 runs (155 atoms): 104 to 172 s each on one H100.", "r²SCAN saddle search and single point, in our DFT code, 10 runs (155 atoms): 162 to 877 s each on 8 vCPUs (AMD EPYC, Intel Xeon).", "HSE06 saddle search and single point, in our DFT code, 10 runs (155 atoms): 25 to 39 s each on one H100.", "the molecule H₂ in each method, in our DFT code (2 atoms): 237 s on 8 vCPUs (Intel Xeon)."]}